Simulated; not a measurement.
{"formula": "Na2Te2O5", "space_group": "C2/c", "property": "relaxed structure and formation energy", "method": {"name": "r²SCAN", "program": "our DFT code", "known_error": "On oxides and halides in our tests, it missed measured formation enthalpies by 0.07 eV per atom and volumes by 1% on average. Its competing phases and elements may have used any of our builds. Put on one zero, their energies agreed within 0.13 meV per atom in nine of ten, but about one magnetic run in fifty ended in another state."}, "notes": ["A learned potential took the relaxation's first steps, and DFT finished it. No distortion of lower symmetry was looked for, except any that an order of spins or orbitals brings, so the crystal may be unstable against one.", "The values with spin–orbit coupling rest on a further run, with no atom moved. All the others leave it out. In our tests on six compounds, our DFT code and VASP differed by 0.01 eV per atom on average in the coupling's effect on the formation energy.", "The hull is built from a list of measured and predicted phases of these elements, in the same method. Most of those were relaxed by a learned potential and then loosely by DFT, which in a few left the potential's cell as it was.", "A label such as Na1 counts that element's sites, in the structure's order.", "The formation energy is relative to bcc Na, trigonal Te and O₂ molecules.", "Our list of phases has no other structure of this formula, so none was compared.", "The gap in r²SCAN is typically 20 to 30% too narrow, by our tests."], "values": {"formation_energy_eV_per_atom": -1.449, "energy_above_hull_meV_per_atom": 0, "cohesive_energy_eV_per_atom": 3.77, "band_gap_eV": 3.37, "gap_is_direct": false, "least_direct_gap_eV": 3.39, "density_g_per_cm3": 4.63, "volume_Å3_per_atom": 15.19, "magnetic_order": "none", "formation_energy_with_spin_orbit_eV_per_atom": -1.437, "band_gap_with_spin_orbit_eV": 3.33, "least_direct_gap_with_spin_orbit_eV": 3.35, "dimensions_of_bonding": 3, "is_polar": false, "nearest_neighbours_Å": {"Te–O": 1.83, "Na–O": 2.25}, "neighbours": {"Na1": "6 O at 2.25 to 2.55 Å [NaO₆ octahedron, uneven bonds, angles 68 to 116°]", "Na2": "7 O at 2.36 to 2.79 Å", "Te1": "4 O (3 at 1.86 to 1.99 and 1 at 2.44 Å) [TeO₃ trigonal pyramid]", "Te2": "4 O at 1.83 to 2.20 Å", "O1 and O5": "2 Te (1 at 1.89 to 1.91 and 1 at 2.20 to 2.44 Å) and 2 Na at 2.43 to 2.55 Å", "O2": "1 Te at 1.86 Å and 4 Na at 2.43 to 2.79 Å", "O3": "2 Te at 1.99 and 2.08 Å (125° apart) and 2 Na at 2.56 and 2.58 Å", "O4": "1 Te at 1.83 Å and 3 Na (1 at 2.25, 1 at 2.36 and 1 at 2.72 Å)"}, "shortest_distances_of_other_pairs_Å": {"Na–Te": 3.12, "Na–Na": 3.26}, "lowest_mixture_of_other_formulas": [{"formula": "Na2Te4O9", "space_group": "P-1", "share_of_atoms": 0.556, "formation_energy_eV_per_atom": -1.305, "structure_is_from": "the Materials Project"}, {"formula": "Na2TeO3", "space_group": "P2_1/c", "share_of_atoms": 0.444, "formation_energy_eV_per_atom": -1.626, "structure_is_from": "the Materials Project"}], "energy_above_that_mixture_meV_per_atom": -2}, "measured": ["Measured at an unlisted temperature: a = 23.465 Å, b = 4.877 Å, c = 9.691 Å and β = 102.81° (Acta Chemica Scandinavica 51, 118, 1997; COD 1541021). The relaxed volume is 1.1% larger. In the measured cell, the relaxed fractional coordinates put every atom within 0.03 Å of its measured place.", "Measured on Na2Te2O5 (amorphous): density 4.2 g/cm³.", "Measured: volume 15.02 Å³/atom (diffraction)."], "structure": {"cell": {"a": 23.513, "b": 4.894, "c": 9.741, "beta": 102.63}, "sites": [["Na", "8f", 0.0511, 0.0174, 0.4111], ["Na", "8f", 0.1709, 0.0068, 0.706], ["Te", "8f", 0.06, 0.4954, 0.1779], ["Te", "8f", 0.1896, 0.4114, 0.4537], ["O", "8f", 0.046, 0.47, 0.861], ["O", "8f", 0.0523, 0.1194, 0.1549], ["O", "8f", 0.1459, 0.4958, 0.248], ["O", "8f", 0.1475, 0.0989, 0.4621], ["O", "8f", 0.2469, 0.252, 0.3654]], "relaxed_in": "r²SCAN", "before_relaxation": {"source": "a measured one from the Crystallography Open Database", "space_group": "C2/c", "cell": {"a": 23.465, "b": 4.877, "c": 9.691, "beta": 102.81}, "sites": [["Na", "8f", 0.0513, 0.0164, 0.4116], ["Na", "8f", 0.1711, 0.0043, 0.7051], ["Te", "8f", 0.0606, 0.495, 0.1783], ["Te", "8f", 0.1898, 0.4114, 0.4527], ["O", "8f", 0.0468, 0.4729, 0.8623], ["O", "8f", 0.0531, 0.1185, 0.1548], ["O", "8f", 0.1464, 0.4963, 0.2466], ["O", "8f", 0.1476, 0.0992, 0.461], ["O", "8f", 0.2473, 0.2517, 0.3651]]}}, "notes_on_the_results": {"notes": ["Its formula gives only the ratio of its atoms. Judged by their distances, some form Te4O10 groups.", "Through its 6 O, Na1 shares edges with 4 Na and 2 Te, and corners with 5 Na (Na–O–Na 153 to 158°) and 4 Te. Through its 7 O, Na2 shares a face with 1 Te, edges with 2 Na and 2 Te, and corners with 7 Na and 4 Te. Through its 4 O, Te1 shares edges with 3 Na and 1 Te, and corners with 4 Na and 1 Te (Te–O–Te 125°). Through its 4 O, Te2 shares a face with 1 Na, edges with 1 Na and 1 Te, and corners with 4 Na and 1 Te (Te–O–Te 125°).", "The relaxed crystal is itself among the listed phases, one from the Materials Project, and the Materials Project or the COD lists a sample in its space group.", "No moments survive from a start with parallel spins.", "The band gap is indirect, from the zone-boundary point k = (0.5, 0.5, 0) to a point near k = (1, 0.4, 0). At their nearest, the two edges' k-points lie 0.19 Å⁻¹ apart. The least direct gap lies at the zone-boundary point k = (0.5, 0.5, 0). Here k is in the reciprocal axes of the conventional cell."]}, "run_times": {"relaxation_and_ground_state": ["The learned potential PET-MAD, first guess at the structure, which DFT may not use (36 atoms): 22 s on 4 vCPUs (AMD EPYC).", "Our DFT code, r²SCAN single point, 3 runs (36 atoms): from 14 s (15 k-points) to 52 s (25 k-points, spin-polarised) on 4 vCPUs (Intel Xeon 6975P-C), summing to 98 s.", "Our DFT code, r²SCAN relaxation (36 atoms, 25 k-points, 9 steps): 27 s on 16 vCPUs (Intel Xeon).", "Our DFT code, r²SCAN single point with band energies, 2 runs (36 atoms, 25 k-points): 18 s (bands at 39 k-points) and 21 s (bands at 60 k-points) on 16 vCPUs (Intel Xeon).", "Our DFT code, r²SCAN+SOC single point with band energies (36 atoms, 15 k-points, bands at 12 k-points): 23 s on 16 vCPUs (AMD EPYC).", "Together these used 32 vCPU-minutes."]}}